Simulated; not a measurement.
{"material": "amorphous Ga₀.₈Si₀.₂O₁.₆ on GaN", "family": "amorphous insulators on GaN and silicon carbide", "design": {"channel": "GaN", "host": "Ga", "guest": "Si", "share": 0.2, "nitrogen": 0}, "what": "one periodic stack of amorphous Ga₀.₈Si₀.₂O₁.₆ and GaN(0001), with two interfaces", "formula": "Ga160H18N120O89Si10", "method": "Quenched from the melt with the learned potential PET-MAD, and partly relaxed in r²SCAN with the channel's inner planes held. The barriers use this stack's line-up, HSE06 edges for the channel, and dielectric-dependent PBE0 edges for the vibrating glass. The channel is two mirrored halves, whose backs are capped with hydrogen and face each other across a gap.", "check_against_measurements": {"summary": "Barriers for holes were compared with 18 photoemission values from three groups, mostly of simple oxides on GaN. A change of insulator within one group's values was 0.63 eV off, against 1.03 eV for predicting no change, but among the metal oxides alone it was hardly better than predicting no change. Barriers for electrons failed the same check (1.6 eV off, no better than no change), and oxynitrides, the interface's own dipole and the other properties are unchecked.", "properties": {"barrier for holes": {"bar": "missed, with an error in a change of 0.63 eV, where 0.5 was allowed and predicting no change gives 1.03", "least_change_taken_as_resolved": "0.65 eV"}}, "failed": {"barrier for electrons": "an error in a change of 1.63 eV, against a bar of 0.50 and 1.60 for predicting no change"}}, "known_limit": "Against 12 measured cases on GaN and SiC, ten of this method's conduction edges were within about 0.8 eV, as often high as low. MgO's was about 3 eV too low, and that of an oxide of Al and Ti 1.5 eV too high. So a change in the barrier for electrons between insulators was no better than predicting none.", "caveats": ["By our own rule, a cell is partly crystallised if its cations' strongest Bragg peak is over half a perfect crystal's. Glassy ones have 0.15 to 0.4 of it, and some lie between.", "The hybrid's gaps of these glasses can miss those of real films by about 2 eV either way. Silica's is 9.9 eV against a measured 8.9 (Afanas'ev and Stesmans, 2000), and MgO's barriers on GaN are 2.3 eV for holes and 0.1 for electrons, against a measured 1.2 and 2.8 (Supardan and colleagues, 2019)."], "against_photoemission": "This very pair wasn't compared. In the check's Ga₂O₃ on GaN, the insulator's conduction edge over the channel's valence edge is 0.38 eV below one group's measured value, and the barrier for holes is within 0.1 eV of one group's measured value. This design may miss by another amount.", "quench_ps": 13.8, "partly_crystallised": false, "strongest_bragg_peak_of_the_cations": 0.236, "barriers_ev": {"electrons": 1.119, "holes": 1.369}, "r2scan_gap_at_one_k_point_ev": 2.234, "largest_force_left_ev_angstrom": 0.016, "structure_from_learned_potential": {"lattice_angstrom": [[9.567, 5.524, 0.0], [-9.567, 5.524, 0.0], [0.0, 0.0, 49.726]], "sites_fractional": [["Ga", 0.0033, 0.5013, 0.5658], ["Ga", 0.1718, 0.8346, 0.5644], ["Ga", 0.0028, 0.9994, 0.5633], ["Ga", 0.1738, 0.3382, 0.563], ["Ga", 0.3433, 0.6684, 0.5663], ["Ga", 0.3378, 0.164, 0.5629], ["Ga", 0.5038, 0.4977, 0.5644], ["Ga", 0.6743, 0.835, 0.5642], ["Ga", 0.5036, 0.9971, 0.5625], ["Ga", 0.6675, 0.3326, 0.5641], ["Ga", 0.8382, 0.6673, 0.5652], ["Ga", 0.8365, 0.1713, 0.5621], ["N", 0.1731, 0.6668, 0.5532], ["N", 0.3363, 0.998, 0.5501], ["N", 0.1709, 0.1665, 0.5516], ["N", 0.3401, 0.5032, 0.5513], ["N", 0.5063, 0.8318, 0.5511], ["N", 0.502, 0.3316, 0.5507], ["N", 0.6713, 0.6658, 0.552], ["N", 0.8378, 0.0034, 0.5507], ["N", 0.6677, 0.1663, 0.5508], ["N", 0.8361, 0.5007, 0.5518], ["N", 0.0045, 0.8337, 0.5515], ["N", 0.0056, 0.3386, 0.5507], ["Ga", 0.1677, 0.6662, 0.513], ["Ga", 0.3333, 0.9995, 0.5115], ["Ga", 0.1672, 0.1666, 0.512], ["Ga", 0.3345, 0.5011, 0.5122], ["Ga", 0.5005, 0.8323, 0.5121], ["Ga", 0.5004, 0.3333, 0.5118], ["Ga", 0.6674, 0.6663, 0.5125], ["Ga", 0.8335, 0.0002, 0.5117], ["Ga", 0.6665, 0.1668, 0.5117], ["Ga", 0.8339, 0.5004, 0.5125], ["Ga", 0.0006, 0.8331, 0.5121], ["Ga", 0.001, 0.3349, 0.5118], ["N", 0.0, 0.5, 0.4991], ["N", 0.1667, 0.8333, 0.4991], ["N", 0.0, 0.0, 0.4991], ["N", 0.1667, 0.3333, 0.4991], ["N", 0.3333, 0.6667, 0.4991], ["N", 0.3333, 0.1667, 0.4991], ["N", 0.5, 0.5, 0.4991], ["N", 0.6667, 0.8333, 0.4991], ["N", 0.5, 0.0, 0.4991], ["N", 0.6667, 0.3333, 0.4991], ["N", 0.8333, 0.6667, 0.4991], ["N", 0.8333, 0.1667, 0.4991], ["Ga", 0.0, 0.5, 0.4598], ["Ga", 0.1667, 0.8333, 0.4598], ["Ga", 0.0, 0.0, 0.4598], ["Ga", 0.1667, 0.3333, 0.4598], ["Ga", 0.3333, 0.6667, 0.4598], ["Ga", 0.3333, 0.1667, 0.4598], ["Ga", 0.5, 0.5, 0.4598], ["Ga", 0.6667, 0.8333, 0.4598], ["Ga", 0.5, 0.0, 0.4598], ["Ga", 0.6667, 0.3333, 0.4598], ["Ga", 0.8333, 0.6667, 0.4598], ["Ga", 0.8333, 0.1667, 0.4598], ["N", 0.1667, 0.6667, 0.4469], ["N", 0.3333, 1.0, 0.4469], ["N", 0.1667, 0.1667, 0.4469], ["N", 0.3333, 0.5, 0.4469], ["N", 0.5, 0.8333, 0.4469], ["N", 0.5, 0.3333, 0.4469], ["N", 0.6667, 0.6667, 0.4469], ["N", 0.8333, 1.0, 0.4469], ["N", 0.6667, 0.1667, 0.4469], ["N", 0.8333, 0.5, 0.4469], ["N", 0.0, 0.8333, 0.4469], ["N", 1.0, 0.3333, 0.4469], ["Ga", 0.1667, 0.6667, 0.4076], ["Ga", 0.3333, 1.0, 0.4076], ["Ga", 0.1667, 0.1667, 0.4076], ["Ga", 0.3333, 0.5, 0.4076], ["Ga", 0.5, 0.8333, 0.4076], ["Ga", 0.5, 0.3333, 0.4076], ["Ga", 0.6667, 0.6667, 0.4076], ["Ga", 0.8333, 1.0, 0.4076], ["Ga", 0.6667, 0.1667, 0.4076], ["Ga", 0.8333, 0.5, 0.4076], ["Ga", 0.0, 0.8333, 0.4076], ["Ga", 1.0, 0.3333, 0.4076], ["N", 0.0, 0.5, 0.3947], ["N", 0.1667, 0.8333, 0.3947], ["N", 0.0, 0.0, 0.3947], ["N", 0.1667, 0.3333, 0.3947], ["N", 0.3333, 0.6667, 0.3947], ["N", 0.3333, 0.1667, 0.3947], ["N", 0.5, 0.5, 0.3947], ["N", 0.6667, 0.8333, 0.3947], ["N", 0.5, 0.0, 0.3947], ["N", 0.6667, 0.3333, 0.3947], ["N", 0.8333, 0.6667, 0.3947], ["N", 0.8333, 0.1667, 0.3947], ["Ga", 0.0, 0.5, 0.3553], ["Ga", 0.1667, 0.8333, 0.3553], ["Ga", 0.0, 0.0, 0.3553], ["Ga", 0.1667, 0.3333, 0.3553], ["Ga", 0.3333, 0.6667, 0.3553], ["Ga", 0.3333, 0.1667, 0.3553], ["Ga", 0.5, 0.5, 0.3553], ["Ga", 0.6667, 0.8333, 0.3553], ["Ga", 0.5, 0.0, 0.3553], ["Ga", 0.6667, 0.3333, 0.3553], ["Ga", 0.8333, 0.6667, 0.3553], ["Ga", 0.8333, 0.1667, 0.3553], ["N", 0.1667, 0.6667, 0.3425], ["N", 0.3333, 1.0, 0.3425], ["N", 0.1667, 0.1667, 0.3425], ["N", 0.3333, 0.5, 0.3425], ["N", 0.5, 0.8333, 0.3425], ["N", 0.5, 0.3333, 0.3425], ["N", 0.6667, 0.6667, 0.3425], ["N", 0.8333, 1.0, 0.3425], ["N", 0.6667, 0.1667, 0.3425], ["N", 0.8333, 0.5, 0.3425], ["N", 0.0, 0.8333, 0.3425], ["N", 1.0, 0.3333, 0.3425], ["H", 0.3333, 1.0, 0.3219], ["H", 0.1667, 0.1667, 0.3219], ["H", 0.3333, 0.5, 0.3219], ["H", 0.5, 0.8333, 0.3219], ["H", 0.6667, 0.6667, 0.3219], ["H", 0.6667, 0.1667, 0.3219], ["H", 0.8333, 0.5, 0.3219], ["H", 0.0, 0.8333, 0.3219], ["H", 1.0, 0.3333, 0.3219], ["Ga", 0.9983, 0.5039, 0.0021], ["Ga", 0.1636, 0.8346, 0.0005], ["Ga", 0.9986, 0.0009, 0.0022], ["Ga", 0.1657, 0.3321, 0.0017], ["Ga", 0.3352, 0.6677, 0.0008], ["Ga", 0.3294, 0.1632, 0.9992], ["Ga", 0.4977, 0.4997, 0.0029], ["Ga", 0.6701, 0.8392, 0.0002], ["Ga", 0.4936, 0.9942, 0.9968], ["Ga", 0.6605, 0.3355, 0.9971], ["Ga", 0.8259, 0.6652, 0.997], ["Ga", 0.8316, 0.1658, 0.0012], ["N", 0.1681, 0.6694, 0.0129], ["N", 0.3314, 0.9979, 0.0129], ["N", 0.1647, 0.167, 0.0138], ["N", 0.3309, 0.4998, 0.0137], ["N", 0.5009, 0.8336, 0.0127], ["N", 0.4955, 0.3306, 0.013], ["N", 0.6649, 0.6694, 0.0129], ["N", 0.8345, 0.0039, 0.0147], ["N", 0.6625, 0.1674, 0.0101], ["N", 0.8285, 0.5005, 0.0119], ["N", 0.9927, 0.8292, 0.0125], ["N", 0.9979, 0.335, 0.013], ["Ga", 0.1674, 0.6677, 0.0524], ["Ga", 0.3337, 0.9998, 0.0518], ["Ga", 0.1671, 0.1666, 0.0526], ["Ga", 0.3332, 0.5003, 0.0528], ["Ga", 0.5007, 0.8342, 0.0518], ["Ga", 0.4994, 0.3319, 0.0521], ["Ga", 0.6677, 0.668, 0.0521], ["Ga", 0.8335, 0.0005, 0.0531], ["Ga", 0.6651, 0.1667, 0.0509], ["Ga", 0.8315, 0.5001, 0.0515], ["Ga", 0.9984, 0.8318, 0.0519], ["Ga", 0.9996, 0.3332, 0.0525], ["N", 0.0, 0.5, 0.0651], ["N", 0.1667, 0.8333, 0.0651], ["N", 0.0, 0.0, 0.0651], ["N", 0.1667, 0.3333, 0.0651], ["N", 0.3333, 0.6667, 0.0651], ["N", 0.3333, 0.1667, 0.0651], ["N", 0.5, 0.5, 0.0651], ["N", 0.6667, 0.8333, 0.0651], ["N", 0.5, 0.0, 0.0651], ["N", 0.6667, 0.3333, 0.0651], ["N", 0.8333, 0.6667, 0.0651], ["N", 0.8333, 0.1667, 0.0651], ["Ga", 0.0, 0.5, 0.1045], ["Ga", 0.1667, 0.8333, 0.1045], ["Ga", 0.0, 0.0, 0.1045], ["Ga", 0.1667, 0.3333, 0.1045], ["Ga", 0.3333, 0.6667, 0.1045], ["Ga", 0.3333, 0.1667, 0.1045], ["Ga", 0.5, 0.5, 0.1045], ["Ga", 0.6667, 0.8333, 0.1045], ["Ga", 0.5, 0.0, 0.1045], ["Ga", 0.6667, 0.3333, 0.1045], ["Ga", 0.8333, 0.6667, 0.1045], ["Ga", 0.8333, 0.1667, 0.1045], ["N", 0.1667, 0.6667, 0.1173], ["N", 0.3333, 1.0, 0.1173], ["N", 0.1667, 0.1667, 0.1173], ["N", 0.3333, 0.5, 0.1173], ["N", 0.5, 0.8333, 0.1173], ["N", 0.5, 0.3333, 0.1173], ["N", 0.6667, 0.6667, 0.1173], ["N", 0.8333, 1.0, 0.1173], ["N", 0.6667, 0.1667, 0.1173], ["N", 0.8333, 0.5, 0.1173], ["N", 0.0, 0.8333, 0.1173], ["N", 1.0, 0.3333, 0.1173], ["Ga", 0.1667, 0.6667, 0.1567], ["Ga", 0.3333, 1.0, 0.1567], ["Ga", 0.1667, 0.1667, 0.1567], ["Ga", 0.3333, 0.5, 0.1567], ["Ga", 0.5, 0.8333, 0.1567], ["Ga", 0.5, 0.3333, 0.1567], ["Ga", 0.6667, 0.6667, 0.1567], ["Ga", 0.8333, 1.0, 0.1567], ["Ga", 0.6667, 0.1667, 0.1567], ["Ga", 0.8333, 0.5, 0.1567], ["Ga", 0.0, 0.8333, 0.1567], ["Ga", 1.0, 0.3333, 0.1567], ["N", 0.0, 0.5, 0.1696], ["N", 0.1667, 0.8333, 0.1696], ["N", 0.0, 0.0, 0.1696], ["N", 0.1667, 0.3333, 0.1696], ["N", 0.3333, 0.6667, 0.1696], ["N", 0.3333, 0.1667, 0.1696], ["N", 0.5, 0.5, 0.1696], ["N", 0.6667, 0.8333, 0.1696], ["N", 0.5, 0.0, 0.1696], ["N", 0.6667, 0.3333, 0.1696], ["N", 0.8333, 0.6667, 0.1696], ["N", 0.8333, 0.1667, 0.1696], ["Ga", 0.0, 0.5, 0.2089], ["Ga", 0.1667, 0.8333, 0.2089], ["Ga", 0.0, 0.0, 0.2089], ["Ga", 0.1667, 0.3333, 0.2089], ["Ga", 0.3333, 0.6667, 0.2089], ["Ga", 0.3333, 0.1667, 0.2089], ["Ga", 0.5, 0.5, 0.2089], ["Ga", 0.6667, 0.8333, 0.2089], ["Ga", 0.5, 0.0, 0.2089], ["Ga", 0.6667, 0.3333, 0.2089], ["Ga", 0.8333, 0.6667, 0.2089], ["Ga", 0.8333, 0.1667, 0.2089], ["N", 0.1667, 0.6667, 0.2218], ["N", 0.3333, 1.0, 0.2218], ["N", 0.1667, 0.1667, 0.2218], ["N", 0.3333, 0.5, 0.2218], ["N", 0.5, 0.8333, 0.2218], ["N", 0.5, 0.3333, 0.2218], ["N", 0.6667, 0.6667, 0.2218], ["N", 0.8333, 1.0, 0.2218], ["N", 0.6667, 0.1667, 0.2218], ["N", 0.8333, 0.5, 0.2218], ["N", 0.0, 0.8333, 0.2218], ["N", 1.0, 0.3333, 0.2218], ["H", 0.3333, 1.0, 0.2423], ["H", 0.1667, 0.1667, 0.2423], ["H", 0.3333, 0.5, 0.2423], ["H", 0.5, 0.8333, 0.2423], ["H", 0.6667, 0.6667, 0.2423], ["H", 0.6667, 0.1667, 0.2423], ["H", 0.8333, 0.5, 0.2423], ["H", 0.0, 0.8333, 0.2423], ["H", 1.0, 0.3333, 0.2423], ["O", 0.1906, 0.5578, 0.8698], ["Si", 0.5684, 0.841, 0.7617], ["O", 0.353, 0.4801, 0.7236], ["O", 0.2575, 0.7492, 0.9207], ["O", 0.1722, 0.354, 0.964], ["O", 0.126, 0.6843, 0.6579], ["O", 0.5057, 0.6008, 0.8755], ["Ga", 0.9808, 0.6467, 0.6255], ["O", 0.3351, 0.7102, 0.6948], ["O", 0.6937, 0.0003, 0.7685], ["Si", 0.6332, 0.4999, 0.95], ["Ga", 0.4283, 0.8232, 0.9384], ["Ga", 0.8531, 0.9068, 0.8391], ["O", 0.1641, 0.4714, 0.7883], ["O", 0.3219, 0.9332, 0.7366], ["O", 0.1699, 0.2576, 0.6925], ["Ga", 0.006, 0.1835, 0.6105], ["O", 0.0105, 0.5054, 0.9644], ["O", 0.7864, 0.8798, 0.8033], ["O", 0.6079, 0.7214, 0.7626], ["Si", 0.282, 0.7177, 0.8595], ["Ga", 0.4811, 0.3098, 0.6203], ["Ga", 0.4106, 0.8918, 0.7092], ["Ga", 0.3318, 0.3118, 0.714], ["O", 0.696, 0.8435, 0.6011], ["O", 0.0627, 0.2893, 0.7439], ["O", 0.9313, 0.1047, 0.831], ["Ga", 0.8657, 0.0715, 0.7932], ["O", 0.6179, 0.7167, 0.6945], ["Ga", 0.4135, 0.2086, 0.7925], ["O", 0.4734, 0.9628, 0.5992], ["O", 0.5114, 0.118, 0.7791], ["O", 0.7442, 0.3947, 0.6925], ["O", 0.1955, 0.8578, 0.6017], ["O", 0.6568, 0.3208, 0.6009], ["O", 0.9648, 0.9205, 0.8692], ["Ga", 0.337, 0.4956, 0.9489], ["Ga", 0.1847, 0.574, 0.6748], ["Ga", 0.6884, 0.1699, 0.7674], ["O", 0.5912, 0.4981, 0.918], ["Ga", 0.8128, 0.331, 0.6192], ["Ga", 0.5427, 0.8145, 0.6221], ["Ga", 0.1037, 0.203, 0.8455], ["O", 0.4654, 0.9616, 0.9616], ["O", 0.165, 0.9113, 0.6913], ["O", 0.4306, 0.8138, 0.7802], ["Si", 0.3643, 0.2673, 0.8481], ["Ga", 0.5602, 0.0919, 0.6556], ["O", 0.7144, 0.8955, 0.9652], ["Ga", 0.8026, 0.0674, 0.6619], ["Ga", 0.0707, 0.9469, 0.7886], ["O", 0.1244, 0.8152, 0.9633], ["Ga", 0.916, 0.4892, 0.7114], ["O", 0.2781, 0.3452, 0.8379], ["O", 0.2975, 0.1385, 0.964], ["O", 0.0382, 0.436, 0.6966], ["O", 0.3417, 0.3299, 0.64], ["O", 0.8422, 0.482, 0.6438], ["Ga", 0.0135, 0.3925, 0.7667], ["Ga", 0.1574, 0.9911, 0.9479], ["Ga", 0.1802, 0.2878, 0.6572], ["O", 0.8528, 0.111, 0.6966], ["O", 0.5173, 0.6576, 0.6437], ["O", 0.4923, 0.4992, 0.9645], ["O", 0.3643, 0.1381, 0.6002], ["O", 0.8621, 0.2427, 0.7851], ["Ga", 0.5656, 0.7965, 0.8867], ["O", 0.9952, 0.1605, 0.6466], ["Ga", 0.2669, 0.6515, 0.7964], ["O", 0.0374, 0.0931, 0.7815], ["O", 0.3337, 0.6507, 0.9629], ["O", 0.9792, 0.5041, 0.603], ["Ga", 0.8633, 0.8446, 0.6205], ["O", 0.4368, 0.3358, 0.8772], ["Ga", 0.1189, 0.9094, 0.8518], ["O", 0.0461, 0.4223, 0.9178], ["O", 0.5734, 0.2973, 0.6513], ["Ga", 0.0145, 0.2573, 0.7074], ["Ga", 0.3399, 0.9254, 0.7744], ["Ga", 0.1723, 0.962, 0.7267], ["O", 0.5135, 0.8325, 0.7307], ["O", 0.3549, 0.3137, 0.7753], ["O", 0.1358, 0.9997, 0.913], ["O", 0.8272, 0.6297, 0.7819], ["O", 0.6381, 0.3652, 0.9612], ["O", 0.99, 0.9993, 0.9642], ["Ga", 0.1575, 0.418, 0.8922], ["Ga", 0.5945, 0.2371, 0.7115], ["O", 0.4876, 0.4625, 0.6009], ["Si", 0.7077, 0.4392, 0.6633], ["O", 0.424, 0.8213, 0.8748], ["O", 0.9887, 0.0096, 0.601], ["O", 0.1915, 0.7935, 0.8527], ["O", 0.1711, 0.3362, 0.5999], ["Ga", 0.1305, 0.6657, 0.9455], ["O", 0.4753, 0.2948, 0.705], ["O", 0.5804, 0.5924, 0.8151], ["O", 0.3304, 0.4491, 0.9125], ["O", 0.8769, 0.1683, 0.9631], ["O", 0.1712, 0.7416, 0.7843], ["O", 0.0039, 0.8718, 0.8218], ["O", 0.3546, 0.6884, 0.8304], ["O", 0.781, 0.8468, 0.6528], ["O", 0.7719, 0.6379, 0.9609], ["O", 0.3795, 0.01, 0.6432], ["Ga", 0.009, 0.3442, 0.9497], ["O", 0.6063, 0.9457, 0.6499], ["O", 0.0455, 0.8574, 0.7545], ["O", 0.6809, 0.5688, 0.662], ["O", 0.2215, 0.1078, 0.8522], ["O", 0.8566, 0.2029, 0.5991], ["O", 0.9609, 0.6616, 0.6985], ["O", 0.6693, 0.8357, 0.8546], ["O", 0.4692, 0.2598, 0.8271], ["Ga", 0.4593, 0.6551, 0.7131], ["Si", 0.0596, 0.769, 0.6753], ["Ga", 0.3633, 0.5013, 0.6232], ["O", 0.9881, 0.7911, 0.6477], ["Ga", 0.017, 0.0458, 0.8982], ["Ga", 0.9922, 0.6749, 0.7674], ["Si", 0.856, 0.0105, 0.9514], ["O", 0.8691, 0.6988, 0.6022], ["O", 0.5556, 0.7913, 0.922], ["Ga", 0.519, 0.6679, 0.8382], ["Si", 0.6493, 0.6974, 0.6643], ["O", 0.2616, 0.0209, 0.7916], ["O", 0.7546, 0.2051, 0.6487], ["O", 0.7237, 0.266, 0.7366], ["Si", 0.4724, 0.4703, 0.8955], ["O", 0.8728, 0.0251, 0.9196], ["O", 0.0827, 0.2292, 0.8819], ["O", 0.2197, 0.4726, 0.6502], ["O", 0.3841, 0.665, 0.603], ["Ga", 0.7078, 0.6918, 0.7893], ["O", 0.9741, 0.5189, 0.7479], ["Ga", 0.1809, 0.2362, 0.7621], ["O", 0.2112, 0.141, 0.7335], ["O", 0.528, 0.0635, 0.6933], ["Si", 0.3469, 0.985, 0.6119]]}, "structure_after_r2scan": {"lattice_angstrom": [[9.567, 5.524, 0.0], [-9.567, 5.524, 0.0], [0.0, 0.0, 49.726]], "sites_fractional": [["Ga", 0.0015, 0.5005, 0.5659], ["Ga", 0.1703, 0.8343, 0.5644], ["Ga", 0.0014, 0.9986, 0.5637], ["Ga", 0.1718, 0.3374, 0.5632], ["Ga", 0.3416, 0.6678, 0.5663], ["Ga", 0.3366, 0.1638, 0.5629], ["Ga", 0.5022, 0.4974, 0.5645], ["Ga", 0.6729, 0.8348, 0.5645], ["Ga", 0.5022, 0.9969, 0.5627], ["Ga", 0.666, 0.3324, 0.5642], ["Ga", 0.8365, 0.6667, 0.5652], ["Ga", 0.8346, 0.1707, 0.5622], ["N", 0.1716, 0.6664, 0.5533], ["N", 0.3353, 0.998, 0.5502], ["N", 0.1696, 0.1659, 0.5517], ["N", 0.3384, 0.5024, 0.5513], ["N", 0.5051, 0.8317, 0.5513], ["N", 0.5006, 0.3315, 0.5508], ["N", 0.6698, 0.6656, 0.5521], ["N", 0.8368, 0.0029, 0.5509], ["N", 0.6663, 0.166, 0.5509], ["N", 0.8349, 0.5004, 0.5518], ["N", 0.0033, 0.8334, 0.5515], ["N", 0.004, 0.3381, 0.5508], ["Ga", 0.1675, 0.6662, 0.5131], ["Ga", 0.3333, 0.9995, 0.5115], ["Ga", 0.167, 0.1665, 0.5121], ["Ga", 0.3343, 0.5009, 0.5123], ["Ga", 0.5005, 0.8324, 0.5122], ["Ga", 0.5003, 0.3334, 0.5119], ["Ga", 0.6672, 0.6664, 0.5126], ["Ga", 0.8334, 0.0002, 0.5119], ["Ga", 0.6663, 0.1667, 0.5118], ["Ga", 0.8338, 0.5004, 0.5125], ["Ga", 0.0004, 0.8332, 0.5122], ["Ga", 0.0008, 0.3349, 0.5119], ["N", 0.0, 0.5, 0.4991], ["N", 0.1667, 0.8333, 0.4991], ["N", 0.0, 0.0, 0.4991], ["N", 0.1667, 0.3333, 0.4991], ["N", 0.3333, 0.6667, 0.4991], ["N", 0.3333, 0.1667, 0.4991], ["N", 0.5, 0.5, 0.4991], ["N", 0.6667, 0.8333, 0.4991], ["N", 0.5, 0.0, 0.4991], ["N", 0.6667, 0.3333, 0.4991], ["N", 0.8333, 0.6667, 0.4991], ["N", 0.8333, 0.1667, 0.4991], ["Ga", 0.0, 0.5, 0.4598], ["Ga", 0.1667, 0.8333, 0.4598], ["Ga", 0.0, 0.0, 0.4598], ["Ga", 0.1667, 0.3333, 0.4598], ["Ga", 0.3333, 0.6667, 0.4598], ["Ga", 0.3333, 0.1667, 0.4598], ["Ga", 0.5, 0.5, 0.4598], ["Ga", 0.6667, 0.8333, 0.4598], ["Ga", 0.5, 0.0, 0.4598], ["Ga", 0.6667, 0.3333, 0.4598], ["Ga", 0.8333, 0.6667, 0.4598], ["Ga", 0.8333, 0.1667, 0.4598], ["N", 0.1667, 0.6667, 0.4469], ["N", 0.3333, 1.0, 0.4469], ["N", 0.1667, 0.1667, 0.4469], ["N", 0.3333, 0.5, 0.4469], ["N", 0.5, 0.8333, 0.4469], ["N", 0.5, 0.3333, 0.4469], ["N", 0.6667, 0.6667, 0.4469], ["N", 0.8333, 1.0, 0.4469], ["N", 0.6667, 0.1667, 0.4469], ["N", 0.8333, 0.5, 0.4469], ["N", 0.0, 0.8333, 0.4469], ["N", 1.0, 0.3333, 0.4469], ["Ga", 0.1667, 0.6667, 0.4076], ["Ga", 0.3333, 1.0, 0.4076], ["Ga", 0.1667, 0.1667, 0.4076], ["Ga", 0.3333, 0.5, 0.4076], ["Ga", 0.5, 0.8333, 0.4076], ["Ga", 0.5, 0.3333, 0.4076], ["Ga", 0.6667, 0.6667, 0.4076], ["Ga", 0.8333, 1.0, 0.4076], ["Ga", 0.6667, 0.1667, 0.4076], ["Ga", 0.8333, 0.5, 0.4076], ["Ga", 0.0, 0.8333, 0.4076], ["Ga", 1.0, 0.3333, 0.4076], ["N", 0.0, 0.5, 0.3947], ["N", 0.1667, 0.8333, 0.3947], ["N", 0.0, 0.0, 0.3947], ["N", 0.1667, 0.3333, 0.3947], ["N", 0.3333, 0.6667, 0.3947], ["N", 0.3333, 0.1667, 0.3947], ["N", 0.5, 0.5, 0.3947], ["N", 0.6667, 0.8333, 0.3947], ["N", 0.5, 0.0, 0.3947], ["N", 0.6667, 0.3333, 0.3947], ["N", 0.8333, 0.6667, 0.3947], ["N", 0.8333, 0.1667, 0.3947], ["Ga", 0.0, 0.5, 0.3553], ["Ga", 0.1667, 0.8333, 0.3553], ["Ga", 0.0, 0.0, 0.3553], ["Ga", 0.1667, 0.3333, 0.3553], ["Ga", 0.3333, 0.6667, 0.3553], ["Ga", 0.3333, 0.1667, 0.3553], ["Ga", 0.5, 0.5, 0.3553], ["Ga", 0.6667, 0.8333, 0.3553], ["Ga", 0.5, 0.0, 0.3553], ["Ga", 0.6667, 0.3333, 0.3553], ["Ga", 0.8333, 0.6667, 0.3553], ["Ga", 0.8333, 0.1667, 0.3553], ["N", 0.1667, 0.6667, 0.3425], ["N", 0.3333, 1.0, 0.3425], ["N", 0.1667, 0.1667, 0.3425], ["N", 0.3333, 0.5, 0.3425], ["N", 0.5, 0.8333, 0.3425], ["N", 0.5, 0.3333, 0.3425], ["N", 0.6667, 0.6667, 0.3425], ["N", 0.8333, 1.0, 0.3425], ["N", 0.6667, 0.1667, 0.3425], ["N", 0.8333, 0.5, 0.3425], ["N", 0.0, 0.8333, 0.3425], ["N", 1.0, 0.3333, 0.3425], ["H", 0.3333, 1.0, 0.3219], ["H", 0.1667, 0.1667, 0.3219], ["H", 0.3333, 0.5, 0.3219], ["H", 0.5, 0.8333, 0.3219], ["H", 0.6667, 0.6667, 0.3219], ["H", 0.6667, 0.1667, 0.3219], ["H", 0.8333, 0.5, 0.3219], ["H", 0.0, 0.8333, 0.3219], ["H", 1.0, 0.3333, 0.3219], ["Ga", 0.9973, 0.5032, 0.0022], ["Ga", 0.1626, 0.8338, 0.0001], ["Ga", 0.998, 0.0003, 0.002], ["Ga", 0.1652, 0.3315, 0.0017], ["Ga", 0.3348, 0.6671, 0.0007], ["Ga", 0.3287, 0.1623, 0.9992], ["Ga", 0.4971, 0.499, 0.0027], ["Ga", 0.6695, 0.8388, 0.0002], ["Ga", 0.4924, 0.993, 0.9969], ["Ga", 0.6596, 0.3348, 0.9971], ["Ga", 0.8246, 0.6641, 0.997], ["Ga", 0.8311, 0.1653, 0.0013], ["N", 0.1676, 0.6689, 0.0128], ["N", 0.3305, 0.9969, 0.0129], ["N", 0.1641, 0.1664, 0.0138], ["N", 0.3306, 0.4992, 0.0138], ["N", 0.5005, 0.8329, 0.0128], ["N", 0.4949, 0.3301, 0.013], ["N", 0.6643, 0.6689, 0.0128], ["N", 0.8342, 0.0036, 0.0147], ["N", 0.6619, 0.1668, 0.01], ["N", 0.8277, 0.5, 0.012], ["N", 0.992, 0.8287, 0.0124], ["N", 0.9975, 0.3345, 0.0131], ["Ga", 0.1675, 0.6679, 0.0523], ["Ga", 0.3334, 0.9996, 0.0517], ["Ga", 0.167, 0.1666, 0.0525], ["Ga", 0.3332, 0.5003, 0.0528], ["Ga", 0.5006, 0.8341, 0.0518], ["Ga", 0.4992, 0.3319, 0.052], ["Ga", 0.6675, 0.668, 0.052], ["Ga", 0.8335, 0.0004, 0.0531], ["Ga", 0.6648, 0.1666, 0.0509], ["Ga", 0.8313, 0.5001, 0.0515], ["Ga", 0.9983, 0.8318, 0.0518], ["Ga", 0.9996, 0.3332, 0.0525], ["N", 0.0, 0.5, 0.0651], ["N", 0.1667, 0.8333, 0.0651], ["N", 0.0, 0.0, 0.0651], ["N", 0.1667, 0.3333, 0.0651], ["N", 0.3333, 0.6667, 0.0651], ["N", 0.3333, 0.1667, 0.0651], ["N", 0.5, 0.5, 0.0651], ["N", 0.6667, 0.8333, 0.0651], ["N", 0.5, 0.0, 0.0651], ["N", 0.6667, 0.3333, 0.0651], ["N", 0.8333, 0.6667, 0.0651], ["N", 0.8333, 0.1667, 0.0651], ["Ga", 0.0, 0.5, 0.1045], ["Ga", 0.1667, 0.8333, 0.1045], ["Ga", 0.0, 0.0, 0.1045], ["Ga", 0.1667, 0.3333, 0.1045], ["Ga", 0.3333, 0.6667, 0.1045], ["Ga", 0.3333, 0.1667, 0.1045], ["Ga", 0.5, 0.5, 0.1045], ["Ga", 0.6667, 0.8333, 0.1045], ["Ga", 0.5, 0.0, 0.1045], ["Ga", 0.6667, 0.3333, 0.1045], ["Ga", 0.8333, 0.6667, 0.1045], ["Ga", 0.8333, 0.1667, 0.1045], ["N", 0.1667, 0.6667, 0.1173], ["N", 0.3333, 1.0, 0.1173], ["N", 0.1667, 0.1667, 0.1173], ["N", 0.3333, 0.5, 0.1173], ["N", 0.5, 0.8333, 0.1173], ["N", 0.5, 0.3333, 0.1173], ["N", 0.6667, 0.6667, 0.1173], ["N", 0.8333, 1.0, 0.1173], ["N", 0.6667, 0.1667, 0.1173], ["N", 0.8333, 0.5, 0.1173], ["N", 0.0, 0.8333, 0.1173], ["N", 1.0, 0.3333, 0.1173], ["Ga", 0.1667, 0.6667, 0.1567], ["Ga", 0.3333, 1.0, 0.1567], ["Ga", 0.1667, 0.1667, 0.1567], ["Ga", 0.3333, 0.5, 0.1567], ["Ga", 0.5, 0.8333, 0.1567], ["Ga", 0.5, 0.3333, 0.1567], ["Ga", 0.6667, 0.6667, 0.1567], ["Ga", 0.8333, 1.0, 0.1567], ["Ga", 0.6667, 0.1667, 0.1567], ["Ga", 0.8333, 0.5, 0.1567], ["Ga", 0.0, 0.8333, 0.1567], ["Ga", 1.0, 0.3333, 0.1567], ["N", 0.0, 0.5, 0.1696], ["N", 0.1667, 0.8333, 0.1696], ["N", 0.0, 0.0, 0.1696], ["N", 0.1667, 0.3333, 0.1696], ["N", 0.3333, 0.6667, 0.1696], ["N", 0.3333, 0.1667, 0.1696], ["N", 0.5, 0.5, 0.1696], ["N", 0.6667, 0.8333, 0.1696], ["N", 0.5, 0.0, 0.1696], ["N", 0.6667, 0.3333, 0.1696], ["N", 0.8333, 0.6667, 0.1696], ["N", 0.8333, 0.1667, 0.1696], ["Ga", 0.0, 0.5, 0.2089], ["Ga", 0.1667, 0.8333, 0.2089], ["Ga", 0.0, 0.0, 0.2089], ["Ga", 0.1667, 0.3333, 0.2089], ["Ga", 0.3333, 0.6667, 0.2089], ["Ga", 0.3333, 0.1667, 0.2089], ["Ga", 0.5, 0.5, 0.2089], ["Ga", 0.6667, 0.8333, 0.2089], ["Ga", 0.5, 0.0, 0.2089], ["Ga", 0.6667, 0.3333, 0.2089], ["Ga", 0.8333, 0.6667, 0.2089], ["Ga", 0.8333, 0.1667, 0.2089], ["N", 0.1667, 0.6667, 0.2218], ["N", 0.3333, 1.0, 0.2218], ["N", 0.1667, 0.1667, 0.2218], ["N", 0.3333, 0.5, 0.2218], ["N", 0.5, 0.8333, 0.2218], ["N", 0.5, 0.3333, 0.2218], ["N", 0.6667, 0.6667, 0.2218], ["N", 0.8333, 1.0, 0.2218], ["N", 0.6667, 0.1667, 0.2218], ["N", 0.8333, 0.5, 0.2218], ["N", 0.0, 0.8333, 0.2218], ["N", 1.0, 0.3333, 0.2218], ["H", 0.3333, 1.0, 0.2423], ["H", 0.1667, 0.1667, 0.2423], ["H", 0.3333, 0.5, 0.2423], ["H", 0.5, 0.8333, 0.2423], ["H", 0.6667, 0.6667, 0.2423], ["H", 0.6667, 0.1667, 0.2423], ["H", 0.8333, 0.5, 0.2423], ["H", 0.0, 0.8333, 0.2423], ["H", 1.0, 0.3333, 0.2423], ["O", 0.1839, 0.5566, 0.8697], ["Si", 0.5564, 0.8383, 0.7619], ["O", 0.3472, 0.4811, 0.7239], ["O", 0.2545, 0.7462, 0.9207], ["O", 0.1712, 0.3524, 0.9641], ["O", 0.1173, 0.6848, 0.6574], ["O", 0.5004, 0.5971, 0.8754], ["Ga", 0.975, 0.6442, 0.6254], ["O", 0.3272, 0.7111, 0.6944], ["O", 0.6812, 0.9969, 0.7691], ["Si", 0.6303, 0.4965, 0.9498], ["Ga", 0.4245, 0.8198, 0.9385], ["Ga", 0.8463, 0.9049, 0.8392], ["O", 0.1503, 0.4704, 0.7885], ["O", 0.3094, 0.9298, 0.7362], ["O", 0.1636, 0.2622, 0.6924], ["Ga", 0.0011, 0.1812, 0.6105], ["O", 0.0075, 0.5026, 0.9646], ["O", 0.7763, 0.878, 0.8037], ["O", 0.5953, 0.7186, 0.7629], ["Si", 0.2759, 0.7166, 0.8594], ["Ga", 0.4754, 0.3103, 0.6205], ["Ga", 0.402, 0.8918, 0.7092], ["Ga", 0.3233, 0.3119, 0.7142], ["O", 0.693, 0.8427, 0.6014], ["O", 0.052, 0.2895, 0.7437], ["O", 0.9252, 0.1032, 0.8311], ["Ga", 0.8548, 0.0693, 0.7936], ["O", 0.6104, 0.717, 0.6947], ["Ga", 0.4005, 0.2045, 0.7922], ["O", 0.4708, 0.9643, 0.5994], ["O", 0.4986, 0.1146, 0.7786], ["O", 0.7367, 0.3947, 0.6925], ["O", 0.1928, 0.8588, 0.6016], ["O", 0.6532, 0.3205, 0.6009], ["O", 0.9591, 0.9193, 0.8693], ["Ga", 0.3351, 0.4933, 0.9485], ["Ga", 0.1772, 0.575, 0.6745], ["Ga", 0.6768, 0.1661, 0.7677], ["O", 0.5881, 0.4944, 0.9179], ["Ga", 0.8075, 0.3297, 0.6193], ["Ga", 0.5397, 0.8149, 0.6221], ["Ga", 0.0975, 0.2025, 0.8455], ["O", 0.4615, 0.9575, 0.9618], ["O", 0.1562, 0.9126, 0.6909], ["O", 0.4178, 0.8109, 0.78], ["Si", 0.3578, 0.266, 0.8479], ["Ga", 0.554, 0.0901, 0.6558], ["O", 0.7134, 0.8948, 0.9652], ["Ga", 0.7965, 0.0666, 0.6618], ["Ga", 0.0577, 0.9441, 0.7883], ["O", 0.1214, 0.8128, 0.963], ["Ga", 0.9088, 0.491, 0.711], ["O", 0.2728, 0.3468, 0.8388], ["O", 0.2954, 0.1363, 0.964], ["O", 0.0308, 0.4379, 0.6962], ["O", 0.337, 0.3315, 0.6404], ["O", 0.8361, 0.4815, 0.6439], ["Ga", 0.0007, 0.3904, 0.7667], ["Ga", 0.156, 0.9899, 0.9476], ["Ga", 0.1742, 0.2897, 0.6569], ["O", 0.8456, 0.1114, 0.6965], ["O", 0.5128, 0.6579, 0.6439], ["O", 0.4895, 0.4954, 0.9644], ["O", 0.3612, 0.1388, 0.6003], ["O", 0.8508, 0.2401, 0.7853], ["Ga", 0.5597, 0.793, 0.8866], ["O", 0.9891, 0.1603, 0.6466], ["Ga", 0.2558, 0.6504, 0.7965], ["O", 0.024, 0.0895, 0.781], ["O", 0.3337, 0.6482, 0.9629], ["O", 0.9749, 0.5023, 0.603], ["Ga", 0.8626, 0.8434, 0.6214], ["O", 0.4325, 0.3319, 0.8771], ["Ga", 0.112, 0.908, 0.8513], ["O", 0.0524, 0.4273, 0.9185], ["O", 0.5676, 0.2983, 0.6513], ["Ga", 0.0066, 0.2587, 0.7072], ["Ga", 0.3274, 0.9231, 0.7741], ["Ga", 0.1615, 0.9616, 0.7263], ["O", 0.5041, 0.8322, 0.7307], ["O", 0.3403, 0.3106, 0.776], ["O", 0.1346, 0.0024, 0.9128], ["O", 0.8185, 0.6321, 0.7816], ["O", 0.6359, 0.3622, 0.9612], ["O", 0.9888, 0.999, 0.9642], ["Ga", 0.1556, 0.4173, 0.8918], ["Ga", 0.5869, 0.2373, 0.7116], ["O", 0.4834, 0.4626, 0.601], ["Si", 0.7018, 0.4399, 0.6633], ["O", 0.4183, 0.8181, 0.8748], ["O", 0.985, 0.0078, 0.6013], ["O", 0.1856, 0.793, 0.8528], ["O", 0.1659, 0.3343, 0.6], ["Ga", 0.126, 0.6619, 0.9452], ["O", 0.4666, 0.2938, 0.7054], ["O", 0.5721, 0.5898, 0.8154], ["O", 0.3273, 0.4461, 0.9124], ["O", 0.8758, 0.1677, 0.9632], ["O", 0.1598, 0.7398, 0.7843], ["O", 0.9956, 0.8702, 0.8217], ["O", 0.3467, 0.687, 0.8303], ["O", 0.7759, 0.8478, 0.6531], ["O", 0.7689, 0.6343, 0.9609], ["O", 0.3738, 0.0095, 0.6434], ["Ga", 0.0086, 0.343, 0.9499], ["O", 0.5998, 0.9445, 0.65], ["O", 0.0356, 0.8562, 0.754], ["O", 0.677, 0.5709, 0.6623], ["O", 0.214, 0.1069, 0.8517], ["O", 0.8523, 0.2018, 0.5992], ["O", 0.9528, 0.6627, 0.6979], ["O", 0.6638, 0.8331, 0.8548], ["O", 0.4607, 0.2579, 0.8266], ["Ga", 0.4507, 0.6557, 0.7129], ["Si", 0.0516, 0.7705, 0.6749], ["Ga", 0.3601, 0.5031, 0.6235], ["O", 0.9814, 0.7929, 0.6472], ["Ga", 0.0136, 0.0454, 0.898], ["Ga", 0.9824, 0.6743, 0.7671], ["Si", 0.8546, 0.0101, 0.9514], ["O", 0.8647, 0.6969, 0.6022], ["O", 0.5505, 0.7868, 0.9219], ["Ga", 0.5114, 0.6669, 0.8383], ["Si", 0.6443, 0.6986, 0.6646], ["O", 0.2487, 0.0181, 0.7914], ["O", 0.7482, 0.2038, 0.6486], ["O", 0.7137, 0.2615, 0.7368], ["Si", 0.4688, 0.467, 0.8952], ["O", 0.8705, 0.0252, 0.9196], ["O", 0.0773, 0.2283, 0.882], ["O", 0.2142, 0.4746, 0.65], ["O", 0.3812, 0.6653, 0.6029], ["Ga", 0.6969, 0.6905, 0.7894], ["O", 0.9627, 0.5177, 0.7477], ["Ga", 0.168, 0.2335, 0.7619], ["O", 0.2005, 0.1405, 0.7332], ["O", 0.5203, 0.0634, 0.6933], ["Si", 0.3436, 0.9857, 0.612]]}, "definitions": "The barrier for holes is the channel's valence edge less the insulator's, and that for electrons is the insulator's conduction edge less the channel's. By our own rule, the glass's valence edge passes over one filled level for every 20 anions, which in oxides usually puts it 0.2 to 0.7 eV under the highest, and with nitrogen can put it further. Its conduction edge passes over up to as many empty levels that are spread over fewer than ten atoms.", "run_times": ["r²SCAN and HSE06 on the channel's crystal (4 atoms): 11 s on 16 vCPUs (Intel Xeon).", "melt, quench and vibrations of the glass with PET-MAD, 6 runs (117 atoms): 2,373 to 4,207 s each on 4 vCPUs (AMD EPYC).", "r²SCAN relaxation of the glass in the DFT code, 6 runs (117 atoms): 227 to 546 s each on 16 vCPUs (AMD EPYC, Intel Xeon).", "levels of the glass in the DFT code, once with HSE06 and twice with dielectric-dependent PBE0, 6 runs (117 atoms): 322 to 567 s each on 16 vCPUs (AMD EPYC).", "melt and quench of the insulator on the channel with PET-MAD, 10 runs (307 atoms): 1,453 to 2,042 s each on 16 vCPUs (AMD EPYC).", "r²SCAN relaxation of the stack in the DFT code, 10 runs (397 atoms): 385 to 1,086 s each on 16 vCPUs (AMD EPYC, Intel Xeon)."]}